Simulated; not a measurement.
{"layers_of": "Cl", "formula": "Cl", "series": "Only the coverage changes.", "face": "NbSi₂(10-12)", "about": "Part of a network of reactions for the thermal atomic layer deposition of NbSi2 on itself. The slab was cut from the crystal at rev-vdW-DF2's lattice (a = 4.810, c = 6.607 Å), and is 7.6 Å thick, with its lowest 52% of atoms held and Si outermost. In rev-vdW-DF2 it had the lowest surface energy, by only 1 to 3%, of 24 endings of 6 low-index faces that aren't polar, each in its smallest cell, at chemical potentials midway between those of the film's equilibria with its two neighbouring solids. In rev-vdW-DF2's tests of this slab with Cl, CO and an adatom, a finer k-mesh than the energies' moved an energy of adsorption by up to 0.006 eV (0.5%), a wider cell (where the site was the same) by 0.01 eV (1.0%), and more held layers by 0.03 eV (2.5%), where the percentages are of those energies' mean size.", "method": "Plane-wave PAW DFT in our DFT code. rev-vdW-DF2 made the structures and vibrations, from starts that learned potentials proposed, and r²SCAN+rVV10, optB88-vdW and RPBE are single points on those structures. optB88-vdW is close kin to rev-vdW-DF2, so their agreement shows little. RPBE has no dispersion, so it binds large fragments too weakly, to the slab and to each other. A star marks what is adsorbed. Energies are electronic, with no zero-point energy unless they say so. PET-MAD ran with D3 dispersion. The slab is Nb27Si60, with its lowest 45 atoms held, in a cell of 1.53 nm² by 22.5 Å, with a dipole correction. Its k-mesh is 2×2 shifted for structures and 3×3 shifted for energies, which are extrapolated from a Gaussian smearing of 0.2 eV. Each energy had a search for lower electronic states. rev-vdW-DF2's also tested for a magnet, and the other methods have spin only where it found one. Each layer is the lowest that was found with every copy whole and touching the slab, and with no atom of the slab over about 1.8 Å from its site. It has to repeat with the cell, so an order that doesn't fit is missed. Copies may not come within bonding distance, of about 1.25 single bonds, except by metal, Si or B atoms, or as bare P. Nothing here tests a layer against breaking up, or against a compound of the film.", "known_errors": ["Against 9 binding energies of H, O and small molecules on Ru, Rh and Ir, derived from measurements, the mean absolute error was 0.33 eV (29% of the mean size) in rev-vdW-DF2, 0.49 (43%) in r²SCAN+rVV10, 0.33 (29%) in optB88-vdW and 0.29 (25%) in RPBE. In rev-vdW-DF2, all of them were too strong. RPBE's error is mostly that of NH₃ and two alkanes, which it binds too weakly or not at all. In rev-vdW-DF2, 7 differences between them of over 0.2 eV (0.61 on average) were 25% off, and 100% had the right sign. So rev-vdW-DF2 missed our pass mark (0.2 eV and 25%, with differences under 50% off and 85% right in sign). Trends between faces are barely tested. No measured case had a halogen, a precursor or a large ligand, or was on Mo or a compound.", "Against the 7 densest layers seen in vacuum on Ru and Rh, the mean absolute error was 0.10 of a layer (17% of the mean size) in rev-vdW-DF2, 0.14 (23%) in r²SCAN+rVV10, 0.10 (17%) in optB88-vdW and 0.08 (14%) in RPBE. Ours end where one more molecule binds by under 30 kT, partly at assumed temperatures, and Cl's and Br's were 56% and 31% too dense in rev-vdW-DF2, though slow sticking may limit the measured ones. Against 2 measured falls of binding with coverage on Ru, the mean absolute error was 0.18 eV (41% of the mean size) in rev-vdW-DF2, 0.15 (34%) in r²SCAN+rVV10, 0.18 (40%) in optB88-vdW and 0.07 (16%) in RPBE. So rev-vdW-DF2 met our pass mark (20% in the layers, and 0.2 eV and 50% in the falls). No measured case was of a large ligand, or on Mo or a compound.", "For 42 random fragments and faces, a search twice as long from another seed differed by 0.010 eV a copy on average over 216 counts (4% of their mean change with coverage), and 0.24 at worst, where no atom of the slab had moved by over 0.8 Å. Where one had, it was 0.037 eV a copy on average over 69 counts (11% of their mean change with coverage), and 0.23 at worst.", "In 54 random cases with no spin in the narrower cells, VASP's r²SCAN+rVV10 gave the changes in a copy's mean energy with coverage within 0.011 eV of this program's on average (2.4% of their mean size), and 0.05 eV at worst."], "search": "At each count the learned potential PET-MAD began 64 to 96 relaxations, of ordered and random arrangements and of changes to the lowest. Another learned potential also ranked the lowest, with short anneals. DFT relaxed up to 5 of each count, and a lower one may exist.", "reaction": "½ Cl2(g) → Cl*", "how_to_read": "A further copy's energy is the mean for those added since the row before. Structures have z from the clean slab's highest atom. Only the last listed copy vibrates, with everything else still, and it needn't be a typical one.", "clean_face_in_rev-vdW-DF2": {"sides_Å": [[14.34, 0.0], [-4.66, 10.7]], "repeats_of_its_smallest_cell": 3, "work_function_eV": 4.98}, "layers": [{"copies": 1, "per_nm²": 0.7, "each_further_copy_eV": {"rev-vdW-DF2": -2.31, "r²SCAN+rVV10": -2.51, "optB88-vdW": -2.31, "RPBE": -1.93, "range": "0.58 eV, 26% of their mean size (0.20 eV without RPBE)", "signs": "agree"}, "in_rev-vdW-DF2": {"copies_by_their_bonds": {"Cl to 1 Nb and 1 Si": 1}, "bonds_to_the_slab_Å": {"Cl–Nb": "2.63", "Cl–Si": "2.19"}, "mean_bader_charge_e": -0.7, "work_function_eV": 4.91, "largest_move_of_a_slab_atom_Å": 0.18, "the_last_copy's_wavenumbers_cm-1": "95 159 267", "structure_Å": "Cl 6.69 0.57 1.55"}}, {"copies": 4, "per_nm²": 2.6, "each_further_copy_eV": {"rev-vdW-DF2": -2.31, "r²SCAN+rVV10": -2.52, "optB88-vdW": -2.31, "RPBE": -1.91, "range": "0.61 eV, 27% of their mean size (0.21 eV without RPBE)", "signs": "agree"}, "mean_of_all_copies_eV": {"rev-vdW-DF2": -2.31, "r²SCAN+rVV10": -2.52, "optB88-vdW": -2.31, "RPBE": -1.92}, "in_rev-vdW-DF2": {"copies_by_their_bonds": {"Cl to 1 Nb and 1 Si": 4}, "bonds_to_the_slab_Å": {"Cl–Nb": "2.64 to 2.69", "Cl–Si": "2.18 to 2.22"}, "to_the_nearest_other_copy_Å": "3.52 to 4.83", "mean_bader_charge_e": -0.7, "work_function_eV": 4.77, "largest_move_of_a_slab_atom_Å": 0.23, "the_last_copy's_wavenumbers_cm-1": "103 158 273", "structure_Å": "Cl 6.66 0.57 1.55; Cl -1.20 7.67 1.57; Cl 6.57 5.12 1.14; Cl 9.90 4.06 1.55"}}, {"copies": 6, "per_nm²": 3.9, "each_further_copy_eV": {"rev-vdW-DF2": -2.22, "r²SCAN+rVV10": -2.41, "optB88-vdW": -2.22, "RPBE": -1.77, "range": "0.64 eV, 30% of their mean size (0.19 eV without RPBE)", "signs": "agree"}, "mean_of_all_copies_eV": {"rev-vdW-DF2": -2.28, "r²SCAN+rVV10": -2.48, "optB88-vdW": -2.28, "RPBE": -1.87}, "in_rev-vdW-DF2": {"copies_by_their_bonds": {"Cl to 1 Nb and 1 Si": 6}, "bonds_to_the_slab_Å": {"Cl–Nb": "2.65 to 2.70", "Cl–Si": "2.18 to 2.21"}, "to_the_nearest_other_copy_Å": "3.50", "mean_bader_charge_e": -0.7, "work_function_eV": 4.69, "largest_move_of_a_slab_atom_Å": 0.22, "the_last_copy's_wavenumbers_cm-1": "103 159 272", "structure_Å": "Cl 3.38 1.57 1.15; Cl 9.92 4.07 1.56; Cl 6.69 0.50 1.55; Cl 6.61 5.14 1.15; Cl 9.84 8.70 1.15; Cl -1.19 7.64 1.55"}}, {"copies": 8, "per_nm²": 5.2, "each_further_copy_eV": {"rev-vdW-DF2": -2.09, "r²SCAN+rVV10": -2.23, "optB88-vdW": -2.16, "RPBE": -1.87, "range": "0.36 eV, 17% of their mean size (0.14 eV without RPBE)", "signs": "agree"}, "mean_of_all_copies_eV": {"rev-vdW-DF2": -2.23, "r²SCAN+rVV10": -2.42, "optB88-vdW": -2.25, "RPBE": -1.87}, "in_rev-vdW-DF2": {"copies_by_their_bonds": {"Cl to 1 Nb and 1 Si": 6, "Cl to 1 Si": 2}, "bonds_to_the_slab_Å": {"Cl–Nb": "2.64 to 2.69", "Cl–Si": "2.12 to 2.20"}, "to_the_nearest_other_copy_Å": "3.53 to 3.90", "mean_bader_charge_e": -0.7, "work_function_eV": 5.1, "largest_move_of_a_slab_atom_Å": 0.51, "the_last_copy_is_bonded": "Cl to 1 Nb and 1 Si", "the_last_copy's_wavenumbers_cm-1": "116 140 265", "structure_Å": "Cl -1.20 7.63 1.55; Cl 10.01 3.97 1.56; Cl 6.63 5.13 1.16; Cl 6.78 0.43 1.56; Cl 5.64 9.57 2.18; Cl 3.39 1.57 1.16; Cl -0.88 2.36 2.18; Cl 9.81 8.71 1.15"}}, {"copies": 10, "per_nm²": 6.5, "mean_of_all_copies_eV": {"rev-vdW-DF2": -2.17, "r²SCAN+rVV10": -2.36, "optB88-vdW": -2.19, "RPBE": -1.79}, "in_rev-vdW-DF2": {"copies_by_their_bonds": {"Cl to 1 Nb and 1 Si": 6, "Cl to 1 Si": 3, "Cl to 1 Nb and 2 Si": 1}, "bonds_to_the_slab_Å": {"Cl–Nb": "2.64 to 2.70", "Cl–Si": "2.10 to 2.69"}, "to_the_nearest_other_copy_Å": "3.22 to 4.01", "mean_bader_charge_e": -0.7, "work_function_eV": 5.18, "largest_move_of_a_slab_atom_Å": 0.97, "the_last_copy_is_bonded": "Cl to 1 Nb and 1 Si", "the_last_copy's_wavenumbers_cm-1": "111 141 264", "structure_Å": "Cl 9.88 4.09 1.53; Cl 6.54 5.16 1.15; Cl 6.81 0.34 1.56; Cl 12.44 1.79 2.25; Cl 5.55 9.42 2.17; Cl 3.56 1.52 1.18; Cl -1.07 7.46 1.56; Cl 0.72 2.93 0.60; Cl 2.72 6.38 2.34; Cl 9.86 8.70 1.17"}}, {"copies": 12, "per_nm²": 7.8, "mean_of_all_copies_eV": {"rev-vdW-DF2": -2.02, "r²SCAN+rVV10": -2.2, "optB88-vdW": -2.05, "RPBE": -1.63}, "in_rev-vdW-DF2": {"copies_by_their_bonds": {"Cl to 1 Nb and 1 Si": 6, "Cl to 1 Si": 5, "Cl to 1 Nb": 1}, "bonds_to_the_slab_Å": {"Cl–Nb": "2.46 to 2.70", "Cl–Si": "2.09 to 2.35"}, "to_the_nearest_other_copy_Å": "3.20 to 3.89", "mean_bader_charge_e": -0.67, "work_function_eV": 5.55, "largest_move_of_a_slab_atom_Å": 0.89, "the_last_copy_is_bonded": "Cl to 1 Nb and 1 Si", "the_last_copy's_wavenumbers_cm-1": "132 164 246", "structure_Å": "Cl 12.48 1.68 2.18; Cl -2.13 10.69 1.27; Cl 4.11 2.83 1.74; Cl 2.67 6.40 2.33; Cl 11.47 4.80 1.73; Cl 9.67 8.64 1.14; Cl -1.05 7.53 1.51; Cl 6.58 5.15 1.10; Cl 8.89 2.97 2.19; Cl 6.76 0.40 1.53; Cl 5.46 9.42 2.15; Cl 0.79 2.86 0.59"}}, {"copies": 14, "per_nm²": 9.1, "mean_of_all_copies_eV": {"rev-vdW-DF2": -1.93, "r²SCAN+rVV10": -2.1, "optB88-vdW": -1.96, "RPBE": -1.47}, "in_rev-vdW-DF2": {"copies_by_their_bonds": {"Cl to 1 Nb and 1 Si": 9, "Cl to 1 Si": 4, "Cl to 2 Nb": 1}, "bonds_to_the_slab_Å": {"Cl–Nb": "2.60 to 2.79", "Cl–Si": "2.06 to 2.26"}, "to_the_nearest_other_copy_Å": "3.03 to 3.30", "mean_bader_charge_e": -0.68, "work_function_eV": 5.21, "largest_move_of_a_slab_atom_Å": 1.47, "the_last_copy_is_bonded": "Cl to 1 Nb and 1 Si", "the_last_copy's_wavenumbers_cm-1": "159 182 242", "structure_Å": "Cl 9.27 -0.02 1.30; Cl 3.51 1.47 1.14; Cl 4.02 6.35 0.56; Cl 6.65 8.64 2.53; Cl -1.93 5.32 1.62; Cl 9.74 3.85 1.56; Cl 9.68 8.77 1.12; Cl 0.96 3.01 2.51; Cl 6.83 5.33 1.22; Cl 12.31 1.62 2.28; Cl 1.06 6.59 1.20; Cl 1.38 9.95 2.15; Cl 6.73 2.20 1.11; Cl -1.49 8.44 1.40"}}, {"copies": 17, "per_nm²": 11.1, "mean_of_all_copies_eV": {"rev-vdW-DF2": -1.78, "r²SCAN+rVV10": -1.92, "optB88-vdW": -1.8, "RPBE": -1.29}, "in_rev-vdW-DF2": {"copies_by_their_bonds": {"Cl to 1 Nb and 1 Si": 7, "Cl to 1 Si": 6, "Cl to 2 Nb": 1, "Cl to 1 Nb and 2 Si": 1, "Cl to 2 Nb and 1 Si": 1, "Cl to 2 Si": 1}, "bonds_to_the_slab_Å": {"Cl–Nb": "2.48 to 2.70", "Cl–Si": "2.08 to 2.67"}, "to_the_nearest_other_copy_Å": "2.95 to 3.19", "mean_bader_charge_e": -0.66, "work_function_eV": 5.41, "largest_move_of_a_slab_atom_Å": 1.45, "the_last_copy_is_bonded": "Cl to 2 Si", "the_last_copy's_wavenumbers_cm-1": "131 222 256"}}, {"copies": 19, "per_nm²": 12.4, "mean_of_all_copies_eV": {"rev-vdW-DF2": -1.59, "r²SCAN+rVV10": -1.72, "optB88-vdW": -1.6, "RPBE": -1.07}, "in_rev-vdW-DF2": {"copies_by_their_bonds": {"Cl to 1 Si": 9, "Cl to 1 Nb and 1 Si": 5, "Cl to 2 Nb": 3, "Cl to 2 Nb and 2 Si": 1, "Cl to 2 Nb and 1 Si": 1}, "bonds_to_the_slab_Å": {"Cl–Nb": "2.48 to 2.72", "Cl–Si": "2.09 to 2.70"}, "to_the_nearest_other_copy_Å": "2.84 to 3.09", "mean_bader_charge_e": -0.65, "work_function_eV": 5.58, "largest_move_of_a_slab_atom_Å": 1.51, "the_last_copy_is_bonded": "Cl to 2 Nb and 1 Si", "the_last_copy's_wavenumbers_cm-1": "187 274 299", "structure_Å": "Cl 6.06 8.77 2.65; Cl 3.78 6.69 2.59; Cl 9.26 3.05 2.18; Cl 6.58 2.17 0.99; Cl -3.91 9.70 1.97; Cl 1.87 4.28 2.40; Cl 11.80 0.72 1.34; Cl -1.95 6.77 2.23; Cl 4.17 10.64 1.29; Cl 12.28 3.79 1.55; Cl 3.38 1.65 1.06; Cl 1.00 7.13 1.32; Cl 1.28 10.16 2.18; Cl 0.36 1.80 1.18; Cl -1.27 9.27 0.91; Cl 7.05 6.02 1.73; Cl 4.87 4.50 0.68; Cl 9.85 5.85 0.97; Cl 8.29 8.59 0.45"}}, {"copies": 20, "per_nm²": 13.0, "mean_of_all_copies_eV": {"rev-vdW-DF2": -1.39, "r²SCAN+rVV10": -1.49, "optB88-vdW": -1.4, "RPBE": -0.85}, "in_rev-vdW-DF2": {"copies_by_their_bonds": {"Cl to 1 Nb and 1 Si": 8, "Cl to 1 Si": 7, "Cl to 2 Nb and 1 Si": 3, "Cl to 1 Nb and 2 Si": 1, "Cl to 2 Si": 1}, "bonds_to_the_slab_Å": {"Cl–Nb": "2.45 to 2.69", "Cl–Si": "2.11 to 2.68"}, "to_the_nearest_other_copy_Å": "2.84 to 3.08", "mean_bader_charge_e": -0.65, "work_function_eV": 5.59, "largest_move_of_a_slab_atom_Å": 1.38, "the_last_copy_is_bonded": "Cl to 1 Nb and 1 Si", "the_last_copy's_wavenumbers_cm-1": "194 262 290", "structure_Å": "Cl 2.87 3.10 1.76; Cl 7.31 0.62 1.59; Cl 8.57 3.31 2.29; Cl 6.10 5.90 2.39; Cl 4.27 0.29 1.48; Cl 3.21 5.95 0.76; Cl 1.48 0.85 0.64; Cl 9.62 5.64 0.93; Cl 7.68 7.65 0.42; Cl 1.62 8.54 1.49; Cl 10.10 0.31 2.69; Cl 0.95 5.75 2.84; Cl 11.33 2.63 1.26; Cl -0.23 2.76 2.23; Cl 4.68 8.60 1.27; Cl -1.89 5.32 1.59; Cl 8.24 10.56 1.63; Cl -1.25 8.17 1.46; Cl 10.27 8.62 1.19; Cl 5.74 3.08 1.13"}}], "denser_layers": "The search stopped once further copies bound over 3.5 eV more weakly than a lone one on PET-MAD. ", "whether_the_methods_agree_on_further_copies": {"margin_eV": 0.05, "on_each_member's_sign": {"agree": 4, "disagree": 0}, "on_each_pair's_order": {"agree": 3, "disagree": 1, "too_close_to_tell": 2}}, "doubts": ["Some of these results are doubtful; see the notes after them."], "notes_on_the_results": {"doubts": ["With 10, 12, 14, 17, 19, 20 in the cell, atoms of the slab move by up to 1.5 Å, which the listed structures don't show. So those energies include a lifting of atoms or a rebuilding of the face, which wasn't searched for itself. They can lie several eV a cell above the lowest, so no further copy's energy is listed between such a row and the next."]}, "run_times": ["a search for a fragment's layers with the learned potential PET-MAD (107 atoms): 3,596 s on 16 vCPUs (AMD EPYC).", "anneals by molecular dynamics, and relaxations with a learned potential, and not DFT, 10 runs (88 to 107 atoms): 35 to 113 s each on one shared H100.", "relaxations with a learned potential, and not DFT, 10 runs (88 to 107 atoms): 1 to 2 s each on one shared H100.", "rev-vdW-DF2 relaxation of a slab in our DFT code, 41 runs (87 to 107 atoms): 33 to 319 s each on 16 vCPUs (AMD EPYC, Intel Xeon).", "rev-vdW-DF2 single point on a slab in our DFT code, with a search for lower electronic states, 12 runs (87 to 107 atoms): 16 to 322 s each on 16 vCPUs (AMD EPYC).", "r²SCAN+rVV10 single point on a slab in our DFT code, with a search for lower electronic states, 11 runs (87 to 107 atoms): 126 to 241 s each on 16 vCPUs (AMD EPYC).", "optB88-vdW single point on a slab in our DFT code, with a search for lower electronic states, 11 runs (87 to 107 atoms): 36 to 76 s each on 16 vCPUs (AMD EPYC).", "RPBE single point on a slab in our DFT code, with a search for lower electronic states, 11 runs (87 to 107 atoms): 31 to 56 s each on 16 vCPUs (AMD EPYC).", "rev-vdW-DF2 force constants of an adsorbate by finite differences in our DFT code, 10 runs (88 to 107 atoms): 96 to 140 s each on 16 vCPUs (AMD EPYC)."]}